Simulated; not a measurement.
{"formula": "Mn2FeAuN", "space_group": "P4/mmm", "property": "electric field gradients and quadrupole couplings", "method": {"name": "r²SCAN", "program": "dft", "known_error": "These runs use the DFT code's usual PAW data, as the ground state did."}, "notes": ["The gradients are for atoms at rest. Vzz is the tensor's principal value of largest size. A coupling is the size of eQVzz/h, for the isotope's tabulated quadrupole moment Q (Stone, IAEA, INDC(NDS)-0833, 2021).", "Spin–orbit coupling is left out, which can move the gradients at and beside Au. In our tests it moved some heavy elements' by next to nothing, and Bi's in Bi₂Se₃ by over half.", "The gradients are those of the magnetic state, whose order, uneven filling of the orbitals or slight distortion can give a site a gradient or an asymmetry that the structure's symmetry forbids. Where it makes a site's atoms differ, the largest is given. An NQR line leaves out the hyperfine field of that order, which would split it.", "The remaining notes are on the crystal's structure and ground state.", "r²SCAN can give a metal moments that are too large, or that the real one lacks, and can choose the wrong order.", "r²SCAN's large moments on Mn made several metals' volumes over 5% too large in our tests.", "r²SCAN puts the magnetic metals Cr, Fe and Co too low in energy beside many of their compounds, so this crystal's energy above the hull may be too high."], "caution": "Some of these results are doubtful; see the notes after them.", "structure": {"cell": {"a": 4.058, "c": 3.793}, "sites": [["Mn", "2e", 0, 0.5, 0.5], ["Fe", "1a", 0, 0, 0], ["Au", "1c", 0.5, 0.5, 0], ["N", "1b", 0, 0, 0.5]], "relaxed_in": "r²SCAN", "starting_structure": "a calculated one from the Alexandria database"}, "values": {"sites": {"Mn": {"Vzz_1e21_V_per_m2": -3.41, "asymmetry": 0.6, "isotope": "55Mn", "quadrupole_coupling_size_MHz": 27.2, "highest_NQR_line_MHz": 7.68}, "Fe": {"Vzz_1e21_V_per_m2": 1.35, "asymmetry": 0.0}, "Au": {"Vzz_1e21_V_per_m2": -1.58, "asymmetry": 0.0, "Vzz_axis": "along c", "isotope": "197Au", "quadrupole_coupling_size_MHz": 20.8, "highest_NQR_line_MHz": 10.4}, "N": {"Vzz_1e21_V_per_m2": -0.97, "asymmetry": 0.0, "isotope": "14N", "quadrupole_coupling_size_MHz": 0.478, "highest_NQR_line_MHz": 0.358}}}, "ground_state": {"method": "r²SCAN", "program": "dft", "energy_above_hull_meV_per_atom": 27, "magnetic_order": "ferromagnetic"}, "notes_on_the_results": {"notes": ["By Löwdin's projections in the DFT code, Au's d orbitals hold 9.67 electrons, and dxy + dx²−y² − (dxz + dyz)/2 − dz² is +0.01, with z along the axis of Vzz. These counts move charge from anions to cations, so they compare only between sites with like neighbours, and to about 0.03 electron. A positive imbalance makes Vzz more positive, but uneven p orbitals, which aren't counted, often outweigh it.", "The gradient at Au is less sure than the known error says. Those of linear gold(I) were 11 to 38% too small, and those of square-planar gold(III) up to 1.9 mm/s off, most of all where the measured one is near zero.", "At Mn, Fe and N, a coarser mesh of k-points may change the gradient by up to a quarter, or by 0.04 × 10²¹ V/m² where it is small."]}, "run_times": {"this_property": ["r²SCAN single point with electric field gradients (5 atoms, 5,880 k-points, spin-polarised): 3.7 min on 4 vCPUs (Intel Xeon).", "r²SCAN single point with electric field gradients on a coarser k-mesh as a check (5 atoms, 2,816 k-points, spin-polarised): 88 s on 4 vCPUs (Intel Xeon).", "r²SCAN single point (5 atoms, 1,728 k-points, spin-polarised): 53 s on 4 vCPUs (AMD EPYC).", "Together these used 24 vCPU-minutes."]}}